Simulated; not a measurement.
{"material": "amorphous Sn₃₇Ga₃₅In₂₈ oxide", "nominal_atomic_percent": {"Ga": 13.04, "In": 10.43, "O": 62.76, "Sn": 13.78}, "how_its_cells_were_made": "The learned potential PET-MAD-S 1.6 cooled 6 melts of about 102 atoms (starting temperature 3400 to 4000 K) at 75 to 89 K/ps, with its pressure corrected to DFT's, to 45% of their starting temperature, and then to 300 K in a few ps. VASP, in r²SCAN+rVV10 without spin, then relaxed each glass's atoms and volume at 0 K. Springs kept the hot anions from pairing. So fast a quench leaves more disorder than a real glass has, and the composition may really crystallise or unmix.", "cell": "Number 1 of 6. One cell's values scatter about the glass's.", "atoms_in_the_cell": {"Ga": 13, "In": 11, "O": 64, "Sn": 14}, "structure": {"method": "A learned potential's quench, last relaxed in r²SCAN+rVV10 by our DFT code.", "cubic_cell_side_angstrom": 10.784, "positions_angstrom": {"Ga": [[3.87, 7.94, 6.25], [5.01, 0.2, 9.87], [1.7, 0.62, 8.8], [9.28, 6.85, 4.61], [8.63, 10.55, 5.07], [0.04, 7.32, 9.83], [6.45, 2.14, 4.57], [1.62, 2.82, 1.55], [4.38, 3.27, 0.52], [8.88, 6.86, 7.82], [3.42, 1.35, 3.14], [4.32, 4.1, 5.35], [3.27, 5.72, 2.74]], "In": [[4.04, 0.28, 6.28], [6.41, 8.31, 4.72], [5.9, 5.93, 8.1], [7.29, 3.16, 10.59], [2.37, 9.0, 3.93], [7.71, 6.6, 10.74], [5.04, 2.67, 8.18], [9.64, 1.6, 2.23], [6.63, 9.37, 7.94], [10.37, 3.89, 9.37], [2.56, 5.37, 10.05]], "O": [[1.55, 7.76, 8.74], [9.61, 5.95, 9.33], [2.5, 4.37, 5.75], [0.94, 6.54, 0.42], [9.55, 0.39, 6.62], [9.95, 8.55, 8.58], [0.6, 9.35, 5.09], [0.59, 10.3, 10.13], [4.7, 5.07, 3.8], [7.5, 0.71, 3.94], [10.09, 0.63, 4.01], [9.57, 3.45, 7.43], [8.0, 10.73, 9.01], [5.25, 1.57, 3.11], [8.56, 5.21, 1.39], [2.53, 0.51, 4.75], [9.37, 8.1, 0.36], [2.21, 7.46, 5.74], [6.24, 9.27, 2.89], [7.7, 2.22, 6.02], [6.13, 6.91, 1.43], [3.66, 7.52, 2.96], [3.1, 1.73, 7.58], [0.84, 2.19, 8.76], [7.41, 7.57, 8.76], [10.54, 3.49, 2.77], [8.83, 8.86, 4.11], [8.95, 10.4, 1.34], [0.7, 2.56, 5.84], [3.46, 9.26, 7.48], [9.15, 2.28, 9.92], [4.04, 6.56, 9.08], [7.25, 9.66, 6.04], [9.94, 5.0, 4.94], [2.32, 2.9, 3.34], [4.96, 4.45, 7.02], [0.71, 3.99, 0.43], [3.15, 8.53, 0.47], [5.47, 1.93, 10.36], [1.47, 5.5, 3.17], [5.32, 9.1, 9.51], [3.23, 1.95, 1.2], [0.93, 9.18, 2.22], [4.85, 2.27, 5.55], [3.33, 4.82, 1.15], [10.08, 6.95, 2.93], [5.57, 7.42, 6.56], [7.05, 2.85, 8.45], [3.69, 3.66, 9.56], [4.37, 9.29, 5.0], [5.42, 0.47, 7.94], [3.07, 10.76, 9.91], [7.2, 3.85, 4.16], [7.75, 1.94, 1.53], [6.74, 5.08, 9.8], [7.44, 6.55, 4.1], [0.77, 1.17, 1.48], [5.56, 10.31, 0.77], [9.93, 7.33, 6.34], [5.95, 3.91, 1.38], [1.26, 4.89, 8.43], [7.76, 5.69, 6.85], [3.32, 10.32, 2.42], [1.21, 10.46, 7.31]], "Sn": [[6.65, 5.21, 2.72], [9.79, 8.85, 2.36], [0.79, 8.45, 6.92], [10.63, 5.37, 1.76], [0.95, 3.98, 4.41], [6.62, 0.41, 2.17], [8.57, 1.71, 7.91], [4.85, 8.54, 1.64], [1.96, 10.37, 0.92], [8.4, 4.09, 5.9], [0.6, 0.57, 5.54], [3.44, 8.43, 9.28], [1.87, 3.31, 7.41], [9.42, 9.92, 10.1]]}}, "density": {"method": "The volume that VASP's r²SCAN+rVV10 gave after the learned potential's quench.", "known_error": "It was 4% from the measured density (root mean square) in 45 oxide glasses and dense films.", "g_per_cm3": 6.43}, "thermal_conductivity": {"method": "Calculated by the harmonic theory of Allen and Feldman, in r²SCAN+rVV10 without spin, by our plane-wave PAW DFT code. That relaxed the cell's atoms again at its volume, to 0.003 eV/Å, and found its force constants by perturbation theory, at 500 eV and Γ. They were interpolated to 4×4×4 wavevectors, with the long-ranged forces of the Born charges. A mode's diffusivity sums its couplings to the others by the heat flux, and we gave that sum's delta function a Gaussian's standard deviation of 1 meV, which is four spacings of the lower half of the modes. The modes have Bose–Einstein statistics, and the structure is frozen at every temperature. Anharmonicity, the long free paths of sound waves, any electrons' heat and a film's interfaces are left out.", "known_error": "It usually reads low, and it failed its check on films. For about 55 bulk oxide glasses at room temperature, it gave a median 0.8 of the measured value, and 0.65 to 1.1 for eight in ten. About a quarter of those were measured as diffusivities, which we multiplied by our own heat capacities. For 19 oxide and nitride films the median was 0.8 too, but that range was 0.5 to 1.6, and it predicted the changes between one laboratory's films no better than assuming none. In–Zn and In–Ga–Zn oxides read 0.45 to 0.75, and no oxide of Hf or Zr could be checked. Other temperatures are nearly unchecked, and the cold values can be much lower still, as Si₃N₄'s was at 100 K.", "at_300_k_w_per_m_k": 0.87, "along_x_y_and_z_at_300_k_w_per_m_k": [0.85, 0.809, 0.95], "by_temperature_w_per_m_k": {"100 K": 0.462, "150 K": 0.623, "200 K": 0.735, "250 K": 0.814, "300 K": 0.87, "400 K": 0.938, "500 K": 0.975, "600 K": 0.997}}, "dielectric_response": {"method": "Perturbation theory in r²SCAN+rVV10 by our DFT code, on a shifted 2×2×2 mesh, with the ions' part from the harmonic modes at Γ. One soft mode can dominate that part in a cell.", "known_error": "These weren't themselves checked against measurements. In 356 oxide cells both constants were a median 2% above those of a method in VASP, whose static constant erred by about 25% against measured oxides. That one was 1.6 to 1.8 times too high for five of nine films with much La or Zr, and only 0.4 to 0.6 of the four highest measured constants, those of Nb₂O₅, SrTa₂O₆, LaLuO₃ and a bismuth borate.", "electronic_dielectric_constant": 4.29, "static_dielectric_constant": 14.5, "mean_born_charges_e": {"Ga": 3.03, "In": 3.37, "O": -2.08, "Sn": 4.06}}, "run_times": ["r²SCAN+rVV10 relaxation, perturbation theory with a field and Allen–Feldman sums in our DFT code (102 atoms): 743 s on 16 vCPUs (AMD EPYC)."]}